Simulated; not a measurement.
{"material": "amorphous Ca₀.₇Ga₀.₃O₀.₉₉N₀.₁₁ on Ge", "family": "amorphous insulators on silicon, germanium and other cubic channels", "design": {"channel": "Ge", "host": "Ca", "guest": "Ga", "share": 0.3, "nitrogen": 0.1}, "what": "one periodic stack of amorphous Ca₀.₇Ga₀.₃O₀.₉₉N₀.₁₁ and Ge(001), with two interfaces", "formula": "Ca49Ga21Ge88N9O83", "method": "A stack is periodic, with two abrupt interfaces on Ge(001), and has no native oxide, interlayer, hydrogen or fixed charge. The insulator has just enough extra anions to take the electrons of the faces' cut bonds. The insulator was melted and quenched between the faces by the learned potential PET-MAD, with every mass set to 25 u, under restraints that keep the channel whole, its back bonds free of anions, the anions apart and the film unpolarised. Then r²SCAN relaxed it for up to about eight steps at one k-point, with the channel's inner planes held, and lined up the two sides by the potentials at their atoms. The insulator's edges are medians over 6 cells of the glass alone, which PET-MAD quenched and r²SCAN relaxed. They are from PBE0 with 1/ε∞ of exact exchange, in one snapshot of PET-MAD's zero-point and 300 K vibrations. The channel's edges are HSE06's at r²SCAN's lattice, with the valence edge raised as spin–orbit coupling raises r²SCAN's. The code is our DFT code, but for the channel's lattice and spin–orbit shift and the glass's ε∞, which are VASP's.", "check_against_measurements": {"summary": "This method failed its check, against internal photoemission from one group on 12 channels and photoemission from seven groups on silicon. Between channels, a change in the insulator's conduction edge over the channel's valence edge was 0.68 eV off (root mean square), where 0.5 was allowed and predicting no change gives 0.70. A change of insulator was 0.69 eV off for electrons, against 0.64, and 0.87 for holes, against 0.92. Without silica, both were about twice as far off as predicting no change. Against internal photoemission, the conduction edges of insulators other than silica lay 0.5 eV too low on silicon, on average, and 0.5 eV too high on germanium. Barriers for holes were 0.7 eV too high on average, and Al₂O₃'s and HfO₂'s on silicon 0.9 to 2.3 eV too high. Nine of the alloy channels weren't compared, SiGe among them. The channel's gap, which the barrier for electrons subtracts, is unchecked, as are the density, the permittivity and the bonds.", "properties": {}}, "caveats": ["The potential feels no long-range field, and it sets where the ions near the interface end up, and so the interface's dipole. Melting eight pairs again in r²SCAN moved their mean barriers by up to 0.7 eV, and the standard errors leave that out.", "A stack has a gap if r²SCAN gives it over 0.3 eV at its one k-point. The others are averaged in, and the mean is unsound if they are the majority.", "By our own rule, a cell is partly crystallised if its cations' strongest Bragg peak is over half a perfect crystal's. Glassy ones have 0.15 to 0.4 of it, and some lie between.", "The hybrid's gaps of these glasses can miss those of real films by about 2 eV either way. Silica's is 9.9 eV against a measured 8.9 (Afanas'ev and Stesmans, 2000)."], "this_stack": {"electron_barrier_ev": 1.444, "hole_barrier_ev": 2.27, "r2scan_gap_at_one_k_point_ev": 0.698}, "mean_of_all_stacks": {"electron_barrier_ev": 1.642, "hole_barrier_ev": 2.074, "percent_with_a_gap": 80.0}, "partly_crystallised": false, "strongest_bragg_peak_of_the_cations": 0.276, "mean_atom_of_the_channel_faces": {"bonds_to_insulator_anions": 2.0, "bonds_to_insulator_cations": 0.062, "bonds_along_the_face": 0.0, "share_with_under_four_bonds": 0.0}, "largest_force_left_ev_angstrom": 0.314, "quench_ps": 14.7, "structure_from_learned_potential": {"lattice_angstrom": [[11.361, 0.0, 0.0], [0.0, 11.361, 0.0], [0.0, 0.0, 34.77]], "sites_fractional": [["Ge", 0.0131, 0.0233, 0.4095], ["Ge", 0.2473, 0.2277, 0.4064], ["Ge", 0.0048, 0.4668, 0.4096], ["Ge", 0.2692, 0.7834, 0.4108], ["Ge", 0.4797, 0.9756, 0.4185], ["Ge", 0.7698, 0.2768, 0.4052], ["Ge", 0.5444, 0.5312, 0.4154], ["Ge", 0.7422, 0.7199, 0.4124], ["Ge", 0.1381, 0.368, 0.3659], ["Ge", 0.3912, 0.1159, 0.3694], ["Ge", 0.1254, 0.8785, 0.3688], ["Ge", 0.3861, 0.6325, 0.3736], ["Ge", 0.6266, 0.3885, 0.3673], ["Ge", 0.8746, 0.1269, 0.3673], ["Ge", 0.6256, 0.8685, 0.3742], ["Ge", 0.8863, 0.6196, 0.3703], ["Ge", 0.0018, 0.2504, 0.3263], ["Ge", 0.2532, 0.0028, 0.3279], ["Ge", 0.0017, 0.7506, 0.3283], ["Ge", 0.2593, 0.5075, 0.3292], ["Ge", 0.5035, 0.2528, 0.3282], ["Ge", 0.7457, 0.9961, 0.3297], ["Ge", 0.5022, 0.7533, 0.3288], ["Ge", 0.7568, 0.5046, 0.3269], ["Ge", 0.125, 0.125, 0.2859], ["Ge", 0.375, 0.375, 0.2859], ["Ge", 0.125, 0.625, 0.2859], ["Ge", 0.375, 0.875, 0.2859], ["Ge", 0.625, 0.125, 0.2859], ["Ge", 0.875, 0.375, 0.2859], ["Ge", 0.625, 0.625, 0.2859], ["Ge", 0.875, 0.875, 0.2859], ["Ge", 0.0, 0.0, 0.2451], ["Ge", 0.25, 0.25, 0.2451], ["Ge", 0.0, 0.5, 0.2451], ["Ge", 0.25, 0.75, 0.2451], ["Ge", 0.5, 0.0, 0.2451], ["Ge", 0.75, 0.25, 0.2451], ["Ge", 0.5, 0.5, 0.2451], ["Ge", 0.75, 0.75, 0.2451], ["Ge", 0.125, 0.375, 0.2042], ["Ge", 0.375, 0.125, 0.2042], ["Ge", 0.125, 0.875, 0.2042], ["Ge", 0.375, 0.625, 0.2042], ["Ge", 0.625, 0.375, 0.2042], ["Ge", 0.875, 0.125, 0.2042], ["Ge", 0.625, 0.875, 0.2042], ["Ge", 0.875, 0.625, 0.2042], ["Ge", 0.0, 0.25, 0.1634], ["Ge", 0.25, 0.0, 0.1634], ["Ge", 0.0, 0.75, 0.1634], ["Ge", 0.25, 0.5, 0.1634], ["Ge", 0.5, 0.25, 0.1634], ["Ge", 0.75, 0.0, 0.1634], ["Ge", 0.5, 0.75, 0.1634], ["Ge", 0.75, 0.5, 0.1634], ["Ge", 0.125, 0.125, 0.1225], ["Ge", 0.375, 0.375, 0.1225], ["Ge", 0.125, 0.625, 0.1225], ["Ge", 0.375, 0.875, 0.1225], ["Ge", 0.625, 0.125, 0.1225], ["Ge", 0.875, 0.375, 0.1225], ["Ge", 0.625, 0.625, 0.1225], ["Ge", 0.875, 0.875, 0.1225], ["Ge", 0.0002, 0.0019, 0.0824], ["Ge", 0.2601, 0.2405, 0.0811], ["Ge", 0.0015, 0.4972, 0.0815], ["Ge", 0.2561, 0.7465, 0.0809], ["Ge", 0.5103, 0.9912, 0.0798], ["Ge", 0.7549, 0.2466, 0.0794], ["Ge", 0.504, 0.499, 0.0799], ["Ge", 0.7558, 0.7446, 0.0837], ["Ge", 0.128, 0.3671, 0.0436], ["Ge", 0.3889, 0.1131, 0.0381], ["Ge", 0.1302, 0.8802, 0.0445], ["Ge", 0.3898, 0.6343, 0.0374], ["Ge", 0.6349, 0.3753, 0.0386], ["Ge", 0.888, 0.1258, 0.0373], ["Ge", 0.6413, 0.8632, 0.0402], ["Ge", 0.8715, 0.6198, 0.0422], ["Ge", 0.0369, 0.2324, 0.9964], ["Ge", 0.241, 0.0055, 0.9999], ["Ge", 0.994, 0.7602, 0.0083], ["Ge", 0.27, 0.479, 0.0058], ["Ge", 0.4975, 0.26, 0.998], ["Ge", 0.7864, 0.9726, 0.9995], ["Ge", 0.5465, 0.7326, 0.9922], ["Ge", 0.7366, 0.5205, 0.9963], ["O", 0.9625, 0.8977, 0.8616], ["Ga", 0.0917, 0.8027, 0.8473], ["O", 0.1255, 0.1316, 0.4204], ["Ga", 0.7176, 0.996, 0.6836], ["Ca", 0.8088, 0.7376, 0.8382], ["Ca", 0.9901, 0.0173, 0.7209], ["O", 0.8977, 0.8665, 0.9828], ["O", 0.4397, 0.9107, 0.7778], ["Ca", 0.221, 0.2964, 0.8395], ["Ga", 0.6468, 0.2598, 0.5597], ["O", 0.9456, 0.8062, 0.5153], ["O", 0.3772, 0.3693, 0.8987], ["O", 0.1591, 0.787, 0.895], ["O", 0.3771, 0.3642, 0.9878], ["Ga", 0.7243, 0.986, 0.5737], ["O", 0.6258, 0.3622, 0.602], ["O", 0.5807, 0.6144, 0.6533], ["Ga", 0.0234, 0.2907, 0.7584], ["N", 0.0147, 0.293, 0.9493], ["O", 0.5369, 0.0537, 0.4603], ["O", 0.6599, 0.3637, 0.893], ["O", 0.2897, 0.2614, 0.4541], ["Ca", 0.7997, 0.4376, 0.747], ["Ca", 0.103, 0.7385, 0.7648], ["Ca", 0.5104, 0.8101, 0.5517], ["O", 0.4394, 0.8864, 0.8609], ["Ca", 0.2712, 0.8557, 0.4972], ["O", 0.7035, 0.2459, 0.4504], ["Ca", 0.2429, 0.2838, 0.9372], ["O", 0.428, 0.9262, 0.6915], ["O", 0.3863, 0.6934, 0.5089], ["Ca", 0.0593, 0.6998, 0.6686], ["Ga", 0.0265, 0.1989, 0.904], ["Ga", 0.062, 0.485, 0.7151], ["Ga", 0.7896, 0.9664, 0.7817], ["O", 0.0177, 0.6767, 0.8214], ["Ca", 0.0616, 0.4464, 0.5179], ["O", 0.0505, 0.1083, 0.6123], ["O", 0.3239, 0.9202, 0.613], ["O", 0.7278, 0.0541, 0.8221], ["O", 0.7759, 0.3325, 0.5352], ["O", 0.329, 0.1837, 0.6223], ["O", 0.6694, 0.661, 0.5635], ["Ca", 0.7637, 0.2981, 0.8375], ["O", 0.2575, 0.9285, 0.9575], ["Ca", 0.5331, 0.5391, 0.5951], ["O", 0.8856, 0.3723, 0.427], ["O", 0.8873, 0.56, 0.5133], ["O", 0.9963, 0.4543, 0.7646], ["O", 0.4022, 0.6823, 0.8211], ["O", 0.0598, 0.6917, 0.9686], ["Ga", 0.9827, 0.5371, 0.849], ["O", 0.8183, 0.4589, 0.9579], ["Ca", 0.3143, 0.3208, 0.5638], ["O", 0.8728, 0.2451, 0.7444], ["O", 0.7303, 0.0169, 0.953], ["Ca", 0.7374, 0.5477, 0.8985], ["O", 0.835, 0.4844, 0.8367], ["O", 0.0769, 0.4985, 0.4539], ["Ga", 0.4884, 0.2969, 0.8026], ["Ca", 0.7523, 0.0619, 0.477], ["O", 0.3869, 0.9684, 0.5342], ["Ga", 0.5827, 0.5145, 0.6965], ["O", 0.1105, 0.2177, 0.7946], ["N", 0.6645, 0.6064, 0.4405], ["O", 0.0731, 0.8591, 0.6271], ["O", 0.999, 0.8098, 0.7161], ["Ca", 0.7305, 0.7479, 0.6228], ["Ca", 0.9319, 0.2124, 0.568], ["O", 0.8693, 0.039, 0.6673], ["O", 0.9092, 0.5459, 0.696], ["Ca", 0.2684, 0.9645, 0.8936], ["O", 0.6409, 0.3566, 0.7892], ["O", 0.8739, 0.1967, 0.8869], ["O", 0.1335, 0.9918, 0.5196], ["O", 0.4718, 0.4529, 0.4521], ["Ca", 0.1565, 0.2155, 0.6607], ["Ca", 0.986, 0.7558, 0.5751], ["N", 0.1933, 0.8801, 0.8126], ["N", 0.1663, 0.1478, 0.8852], ["O", 0.9462, 0.9797, 0.7798], ["Ca", 0.4729, 0.783, 0.6493], ["O", 0.6393, 0.6015, 0.7387], ["Ga", 0.5086, 0.0565, 0.5181], ["Ca", 0.1395, 0.1609, 0.4862], ["Ca", 0.3535, 0.0478, 0.7395], ["Ga", 0.3493, 0.8361, 0.8137], ["Ga", 0.9784, 0.9608, 0.5098], ["O", 0.5081, 0.2017, 0.8506], ["O", 0.7258, 0.1409, 0.5894], ["Ga", 0.2529, 0.7784, 0.6053], ["O", 0.2322, 0.5107, 0.9572], ["O", 0.4281, 0.4494, 0.6978], ["N", 0.3778, 0.4162, 0.8071], ["Ca", 0.2905, 0.5333, 0.6581], ["O", 0.7036, 0.0118, 0.7379], ["N", 0.512, 0.2168, 0.5309], ["O", 0.3973, 0.6451, 0.9031], ["Ca", 0.7541, 0.2574, 0.6457], ["Ca", 0.2959, 0.4342, 0.7466], ["Ga", 0.3066, 0.625, 0.5483], ["O", 0.8948, 0.3672, 0.6156], ["O", 0.4796, 0.1687, 0.7695], ["Ca", 0.4764, 0.0412, 0.6323], ["Ca", 0.4939, 0.261, 0.4641], ["O", 0.3722, 0.4367, 0.6096], ["Ga", 0.6464, 0.8785, 0.9339], ["O", 0.1327, 0.3311, 0.7169], ["Ca", 0.2327, 0.918, 0.6713], ["O", 0.1131, 0.2678, 0.5388], ["O", 0.6005, 0.9025, 0.6044], ["Ca", 0.2584, 0.7268, 0.9449], ["N", 0.3592, 0.8902, 0.436], ["Ca", 0.7973, 0.496, 0.5719], ["Ga", 0.4872, 0.7276, 0.868], ["Ca", 0.3019, 0.5398, 0.8564], ["Ca", 0.4545, 0.501, 0.9402], ["Ca", 0.8132, 0.0124, 0.8769], ["Ga", 0.9604, 0.9814, 0.6263], ["O", 0.9242, 0.6199, 0.8944], ["O", 0.1803, 0.5932, 0.7256], ["O", 0.2526, 0.487, 0.5287], ["O", 0.3946, 0.6872, 0.5904], ["Ca", 0.7668, 0.4303, 0.4794], ["O", 0.0977, 0.4885, 0.6569], ["Ca", 0.0685, 0.0465, 0.8218], ["Ca", 0.7576, 0.7226, 0.5074], ["O", 0.8693, 0.0597, 0.5299], ["Ca", 0.995, 0.692, 0.4653], ["O", 0.9561, 0.0219, 0.4575], ["O", 0.1766, 0.0693, 0.7044], ["O", 0.55, 0.2446, 0.9496], ["Ca", 0.8162, 0.7256, 0.7234], ["N", 0.6219, 0.6032, 0.9714], ["O", 0.6464, 0.9542, 0.526], ["O", 0.8496, 0.8999, 0.5954], ["Ca", 0.3004, 0.5476, 0.4671], ["O", 0.1136, 0.4577, 0.8671], ["O", 0.8238, 0.7919, 0.4482], ["N", 0.508, 0.8372, 0.9553], ["O", 0.1885, 0.7236, 0.4508], ["O", 0.1674, 0.1415, 0.986], ["Ca", 0.4744, 0.3163, 0.6471], ["O", 0.2589, 0.7242, 0.6554], ["O", 0.6967, 0.8341, 0.6827], ["O", 0.7521, 0.8348, 0.8991], ["Ca", 0.9607, 0.7968, 0.9198], ["Ca", 0.0238, 0.5064, 0.9377], ["O", 0.1771, 0.7201, 0.5624], ["O", 0.9012, 0.627, 0.6166], ["Ca", 0.6574, 0.2088, 0.7371], ["Ga", 0.9401, 0.4917, 0.6443], ["O", 0.7446, 0.8072, 0.7809], ["Ca", 0.7712, 0.2699, 0.9395], ["Ca", 0.5341, 0.0324, 0.8193], ["Ga", 0.5166, 0.2896, 0.8941], ["O", 0.6717, 0.3759, 0.6942], ["Ca", 0.5574, 0.5517, 0.7994], ["Ca", 0.5739, 0.8389, 0.7382], ["O", 0.6253, 0.6531, 0.8557], ["Ca", 0.2226, 0.0511, 0.5773], ["O", 0.62, 0.1242, 0.6718]]}, "structure_after_r2scan": {"lattice_angstrom": [[11.361, 0.0, 0.0], [0.0, 11.361, 0.0], [0.0, 0.0, 34.77]], "sites_fractional": [["Ge", 0.0164, 0.0122, 0.4036], ["Ge", 0.2319, 0.2254, 0.4076], ["Ge", 0.9891, 0.476, 0.4098], ["Ge", 0.2646, 0.7825, 0.4055], ["Ge", 0.4732, 0.9784, 0.4144], ["Ge", 0.7626, 0.276, 0.4046], ["Ge", 0.5293, 0.5224, 0.4112], ["Ge", 0.7214, 0.718, 0.4127], ["Ge", 0.1284, 0.3715, 0.3681], ["Ge", 0.3824, 0.1221, 0.3692], ["Ge", 0.1275, 0.8778, 0.3628], ["Ge", 0.3806, 0.6299, 0.3706], ["Ge", 0.6229, 0.3848, 0.3653], ["Ge", 0.8698, 0.1237, 0.3676], ["Ge", 0.6194, 0.8687, 0.3728], ["Ge", 0.8764, 0.6267, 0.3707], ["Ge", 0.9988, 0.2495, 0.3269], ["Ge", 0.255, 0.0053, 0.3256], ["Ge", 0.9982, 0.7477, 0.3265], ["Ge", 0.2539, 0.503, 0.3285], ["Ge", 0.5008, 0.251, 0.3268], ["Ge", 0.7437, 0.9942, 0.3285], ["Ge", 0.4993, 0.7522, 0.3274], ["Ge", 0.7547, 0.5046, 0.3264], ["Ge", 0.125, 0.125, 0.2859], ["Ge", 0.375, 0.375, 0.2859], ["Ge", 0.125, 0.625, 0.2859], ["Ge", 0.375, 0.875, 0.2859], ["Ge", 0.625, 0.125, 0.2859], ["Ge", 0.875, 0.375, 0.2859], ["Ge", 0.625, 0.625, 0.2859], ["Ge", 0.875, 0.875, 0.2859], ["Ge", 0.0, 0.0, 0.2451], ["Ge", 0.25, 0.25, 0.2451], ["Ge", 0.0, 0.5, 0.2451], ["Ge", 0.25, 0.75, 0.2451], ["Ge", 0.5, 0.0, 0.2451], ["Ge", 0.75, 0.25, 0.2451], ["Ge", 0.5, 0.5, 0.2451], ["Ge", 0.75, 0.75, 0.2451], ["Ge", 0.125, 0.375, 0.2042], ["Ge", 0.375, 0.125, 0.2042], ["Ge", 0.125, 0.875, 0.2042], ["Ge", 0.375, 0.625, 0.2042], ["Ge", 0.625, 0.375, 0.2042], ["Ge", 0.875, 0.125, 0.2042], ["Ge", 0.625, 0.875, 0.2042], ["Ge", 0.875, 0.625, 0.2042], ["Ge", 0.0, 0.25, 0.1634], ["Ge", 0.25, 0.0, 0.1634], ["Ge", 0.0, 0.75, 0.1634], ["Ge", 0.25, 0.5, 0.1634], ["Ge", 0.5, 0.25, 0.1634], ["Ge", 0.75, 0.0, 0.1634], ["Ge", 0.5, 0.75, 0.1634], ["Ge", 0.75, 0.5, 0.1634], ["Ge", 0.125, 0.125, 0.1225], ["Ge", 0.375, 0.375, 0.1225], ["Ge", 0.125, 0.625, 0.1225], ["Ge", 0.375, 0.875, 0.1225], ["Ge", 0.625, 0.125, 0.1225], ["Ge", 0.875, 0.375, 0.1225], ["Ge", 0.625, 0.625, 0.1225], ["Ge", 0.875, 0.875, 0.1225], ["Ge", 0.9964, 0.0048, 0.0824], ["Ge", 0.2543, 0.2438, 0.0804], ["Ge", 0.998, 0.4993, 0.0816], ["Ge", 0.2506, 0.7507, 0.0811], ["Ge", 0.5033, 0.9968, 0.08], ["Ge", 0.75, 0.2498, 0.0794], ["Ge", 0.4991, 0.5001, 0.0802], ["Ge", 0.7512, 0.7491, 0.0842], ["Ge", 0.1181, 0.3668, 0.042], ["Ge", 0.3773, 0.1141, 0.0364], ["Ge", 0.1242, 0.883, 0.0436], ["Ge", 0.3773, 0.6307, 0.0381], ["Ge", 0.6261, 0.3764, 0.0379], ["Ge", 0.8772, 0.125, 0.037], ["Ge", 0.6276, 0.8627, 0.0417], ["Ge", 0.8646, 0.6218, 0.0428], ["Ge", 0.02, 0.2348, 0.995], ["Ge", 0.2255, 0.0121, 0.9971], ["Ge", 0.984, 0.7644, 0.0089], ["Ge", 0.2592, 0.4781, 0.004], ["Ge", 0.4831, 0.2627, 0.9968], ["Ge", 0.7699, 0.9704, 0.0004], ["Ge", 0.525, 0.7326, 0.9957], ["Ge", 0.7226, 0.5292, 0.9976], ["O", 0.9319, 0.9114, 0.8639], ["Ga", 0.0547, 0.8095, 0.8468], ["O", 0.1108, 0.1279, 0.4211], ["Ga", 0.6715, 0.9886, 0.6808], ["Ca", 0.7624, 0.7626, 0.835], ["Ca", 0.9351, 0.0163, 0.7153], ["O", 0.8838, 0.8683, 0.9843], ["O", 0.3923, 0.9222, 0.7774], ["Ca", 0.1696, 0.3063, 0.8301], ["Ga", 0.6212, 0.2577, 0.557], ["O", 0.9349, 0.8189, 0.5147], ["O", 0.3559, 0.37, 0.8984], ["O", 0.1308, 0.7931, 0.8931], ["O", 0.3669, 0.3682, 0.9848], ["Ga", 0.6799, 0.9792, 0.5768], ["O", 0.5943, 0.3533, 0.6003], ["O", 0.5585, 0.6005, 0.6497], ["Ga", 0.0329, 0.2593, 0.7453], ["N", 0.9865, 0.2953, 0.9483], ["O", 0.5241, 0.0532, 0.4577], ["O", 0.6208, 0.3988, 0.8999], ["O", 0.269, 0.2608, 0.4552], ["Ca", 0.7878, 0.3862, 0.7406], ["Ca", 0.0453, 0.7509, 0.7635], ["Ca", 0.478, 0.8046, 0.551], ["O", 0.3947, 0.8923, 0.8601], ["Ca", 0.2607, 0.8732, 0.4894], ["O", 0.6904, 0.2465, 0.4486], ["Ca", 0.2148, 0.2921, 0.9333], ["O", 0.3892, 0.9114, 0.6887], ["O", 0.35, 0.7038, 0.5086], ["Ca", 0.0172, 0.6916, 0.6682], ["Ga", 0.9892, 0.21, 0.9012], ["Ga", 0.0345, 0.4771, 0.7162], ["Ga", 0.7448, 0.9507, 0.7772], ["O", 0.9725, 0.6883, 0.8218], ["Ca", 0.0467, 0.4791, 0.5225], ["O", 0.0126, 0.0957, 0.6069], ["O", 0.2784, 0.9073, 0.6118], ["O", 0.6842, 0.9831, 0.8257], ["O", 0.7458, 0.3378, 0.5333], ["O", 0.2901, 0.1747, 0.6194], ["O", 0.6342, 0.6607, 0.5633], ["Ca", 0.717, 0.3281, 0.8431], ["O", 0.2355, 0.9412, 0.9533], ["Ca", 0.5004, 0.5314, 0.5927], ["O", 0.8769, 0.3715, 0.4259], ["O", 0.8636, 0.5733, 0.5227], ["O", 0.9806, 0.4085, 0.7634], ["O", 0.3646, 0.6875, 0.8193], ["O", 0.0479, 0.6998, 0.9683], ["Ga", 0.9497, 0.5501, 0.8514], ["O", 0.8044, 0.4726, 0.9586], ["Ca", 0.2847, 0.316, 0.5584], ["O", 0.8959, 0.2191, 0.7201], ["O", 0.709, 0.0071, 0.9542], ["Ca", 0.7133, 0.5816, 0.9014], ["O", 0.7992, 0.5019, 0.8408], ["O", 0.0411, 0.5201, 0.4556], ["Ga", 0.4634, 0.3011, 0.8036], ["Ca", 0.7332, 0.0567, 0.4732], ["O", 0.3721, 0.9656, 0.5326], ["Ga", 0.5504, 0.5026, 0.6936], ["O", 0.117, 0.1819, 0.7829], ["N", 0.6512, 0.5927, 0.4362], ["O", 0.0354, 0.8446, 0.6237], ["O", 0.9429, 0.8044, 0.7123], ["Ca", 0.694, 0.742, 0.6224], ["Ca", 0.9053, 0.2173, 0.5635], ["O", 0.8193, 0.0247, 0.6597], ["O", 0.8718, 0.5263, 0.6996], ["Ca", 0.2231, 0.975, 0.8896], ["O", 0.6185, 0.3439, 0.7853], ["O", 0.8327, 0.2059, 0.8856], ["O", 0.128, 0.0071, 0.5141], ["O", 0.4455, 0.4513, 0.4468], ["Ca", 0.1159, 0.2066, 0.657], ["Ca", 0.948, 0.7354, 0.5726], ["N", 0.1507, 0.8887, 0.8104], ["N", 0.1251, 0.1623, 0.8788], ["O", 0.9003, 0.9796, 0.7767], ["Ca", 0.4346, 0.7629, 0.6496], ["O", 0.5796, 0.601, 0.7349], ["Ga", 0.4918, 0.0541, 0.5156], ["Ca", 0.0941, 0.1862, 0.4862], ["Ca", 0.2647, 0.0671, 0.7529], ["Ga", 0.3062, 0.8395, 0.8123], ["Ga", 0.9765, 0.9671, 0.5025], ["O", 0.5216, 0.2138, 0.8515], ["O", 0.7108, 0.1361, 0.5831], ["Ga", 0.2062, 0.7654, 0.6061], ["O", 0.2136, 0.5118, 0.9565], ["O", 0.3967, 0.4388, 0.6925], ["N", 0.3537, 0.42, 0.8067], ["Ca", 0.2477, 0.5135, 0.654], ["O", 0.6623, 0.0189, 0.7356], ["N", 0.4892, 0.2137, 0.528], ["O", 0.3729, 0.6468, 0.9015], ["Ca", 0.7257, 0.2408, 0.6439], ["Ca", 0.2782, 0.455, 0.7448], ["Ga", 0.2803, 0.622, 0.5477], ["O", 0.8606, 0.3599, 0.6157], ["O", 0.4285, 0.17, 0.7736], ["Ca", 0.4264, 0.0259, 0.6339], ["Ca", 0.4757, 0.2621, 0.4623], ["O", 0.3377, 0.4296, 0.6053], ["Ga", 0.6189, 0.8694, 0.9374], ["O", 0.1417, 0.3366, 0.7118], ["Ca", 0.1986, 0.9059, 0.6738], ["O", 0.0825, 0.2921, 0.5391], ["O", 0.5616, 0.9008, 0.6042], ["Ca", 0.2424, 0.7375, 0.9422], ["N", 0.3553, 0.8882, 0.4303], ["Ca", 0.7626, 0.4919, 0.5739], ["Ga", 0.4511, 0.7357, 0.8653], ["Ca", 0.2765, 0.5371, 0.8565], ["Ca", 0.4466, 0.5071, 0.9374], ["Ca", 0.7729, 0.0123, 0.8808], ["Ga", 0.9231, 0.9686, 0.6211], ["O", 0.908, 0.6242, 0.8984], ["O", 0.1332, 0.5995, 0.7292], ["O", 0.2461, 0.4843, 0.5238], ["O", 0.3627, 0.6832, 0.59], ["Ca", 0.7628, 0.4378, 0.4792], ["O", 0.0558, 0.4845, 0.658], ["Ca", 0.0196, 0.0486, 0.8196], ["Ca", 0.7421, 0.7366, 0.5124], ["O", 0.8952, 0.1043, 0.5064], ["Ca", 0.9786, 0.7316, 0.458], ["O", 0.9684, 0.9475, 0.4467], ["O", 0.1289, 0.0635, 0.7021], ["O", 0.5341, 0.2349, 0.9488], ["Ca", 0.7606, 0.7053, 0.7191], ["N", 0.6089, 0.6125, 0.9728], ["O", 0.6321, 0.9543, 0.525], ["O", 0.8132, 0.8894, 0.5889], ["Ca", 0.2848, 0.5582, 0.465], ["O", 0.0835, 0.4637, 0.8627], ["O", 0.783, 0.7938, 0.4517], ["N", 0.4776, 0.8336, 0.9584], ["O", 0.1775, 0.7289, 0.4448], ["O", 0.1512, 0.1474, 0.983], ["Ca", 0.4386, 0.3049, 0.6419], ["O", 0.2208, 0.7088, 0.6556], ["O", 0.6447, 0.8292, 0.681], ["O", 0.7261, 0.8219, 0.9033], ["Ca", 0.9376, 0.8025, 0.921], ["Ca", 0.0021, 0.5143, 0.9412], ["O", 0.1358, 0.6786, 0.5667], ["O", 0.8603, 0.621, 0.6207], ["Ca", 0.574, 0.2026, 0.7305], ["Ga", 0.898, 0.4816, 0.6468], ["O", 0.7027, 0.7927, 0.7734], ["Ca", 0.7484, 0.2912, 0.9405], ["Ca", 0.4964, 0.0328, 0.8205], ["Ga", 0.4961, 0.2937, 0.8962], ["O", 0.64, 0.3622, 0.6931], ["Ca", 0.532, 0.5624, 0.7972], ["Ca", 0.5185, 0.844, 0.7359], ["O", 0.592, 0.6678, 0.8533], ["Ca", 0.1934, 0.0438, 0.5757], ["O", 0.575, 0.1177, 0.6675]]}, "definitions": "The barrier for holes is the channel's valence edge less the insulator's, and that for electrons is the insulator's conduction edge less the channel's. By our own rule, the glass's valence edge passes over one filled level for every 20 anions, which in oxides usually puts it 0.2 to 0.7 eV under the highest, and with nitrogen can put it further. Its conduction edge passes over up to as many empty levels that are spread over fewer than ten atoms.", "run_times": ["r²SCAN and HSE06 on the channel's crystal in our DFT code (8 atoms): 44 s on 16 vCPUs (Intel Xeon).", "melt, quench and vibrations of the glass with PET-MAD, 6 runs (113 atoms): 1,853 to 2,839 s each on 4 vCPUs (AMD EPYC).", "r²SCAN relaxation of the glass in our DFT code, 6 runs (113 atoms): 197 to 545 s each on 16 vCPUs (AMD EPYC).", "levels of the glass in our DFT code, once with HSE06 and twice with dielectric-dependent PBE0, 6 runs (113 atoms): 411 to 790 s each on 16 vCPUs (AMD EPYC, Intel Xeon).", "melt and quench of the insulator on the channel with PET-MAD, 10 runs (250 atoms): 606 to 1,412 s each on 16 vCPUs (AMD EPYC, Intel Xeon).", "r²SCAN relaxation of the stack in our DFT code, 10 runs (250 atoms): 272 to 870 s each on 16 vCPUs (AMD EPYC)."]}